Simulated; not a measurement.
{"series": "SiCH3* → CH3* + Si* on IrSi(011)", "what_changes": "the layer that covers the face", "about": "These values are gathered from the members' own records, and the series may have further members that aren't given here. A pair of members is compared in the methods that have both. The methods disagree on it if two put it in opposite orders, each by more than any stated margin, and it's otherwise too close to tell if one is within that margin. Signs are counted likewise. A percentage is null where the mean size is within the margin. Agreement between methods doesn't show that they're right.", "quantities": [{"quantity": "the top above the reactants, in eV", "methods_and_checks": ["Plane-wave PAW DFT. rev-vdW-DF2 made the structures and vibrations, from starts that learned potentials proposed, and r²SCAN+rVV10, optB88-vdW and RPBE are single points on those structures. optB88-vdW is close kin to rev-vdW-DF2, so their agreement shows little. RPBE has no dispersion, so it binds large fragments too weakly, to the slab and to each other. A star marks what is adsorbed. Energies are electronic, with no zero-point energy unless they say so. PET-MAD ran with D3 dispersion. A covered cell keeps its whole layer, and no barrier to getting through that is counted. Against 15 barriers of small molecules on Ru, Rh, Ir and NiAl, derived from measurements (three are those of functionals that match molecular beams, one of them RPBE), the mean absolute error was 0.41 eV (46% of the mean size) in rev-vdW-DF2, 0.50 (55%) in r²SCAN+rVV10, 0.35 (39%) in optB88-vdW and 0.16 (18%) in RPBE. On average rev-vdW-DF2 put the 7 from the gas 0.56 eV (77%) too low, the 5 splittings on the surface 0.29 eV (31%) too low and the 3 recombinations 0.28 eV (22%) too high. In rev-vdW-DF2, 29 differences between them of over 0.2 eV (0.87 on average) were 58% off, and 86% had the right sign. So rev-vdW-DF2 missed our pass mark (0.2 eV and 25%, with differences under 50% off and 85% right in sign). RPBE met it. Trends between faces are barely tested. No measured case had a halogen, a precursor or a large ligand, or was on Mo or a silicide. That check is of clean faces. Among spectators only two values were checked, water's binding among O on Ru and CO's barrier to burning among O on Rh (with 0.44 of a layer, against the measured 0.5), and the mean absolute error was 0.18 eV (20% of the mean size) in rev-vdW-DF2, 0.33 (37%) in r²SCAN+rVV10, 0.18 (21%) in optB88-vdW and 0.27 (30%) in RPBE. These are too few for a pass."], "members": [{"member": "none", "rev-vdW-DF2": 1.19, "r²SCAN+rVV10": 1.31, "optB88-vdW": 1.18, "RPBE": 1.38}, {"member": "Si*, 20 in the cell, or 12.7 a nm²", "note": "Its own record lists doubts.", "rev-vdW-DF2": 1.58, "r²SCAN+rVV10": 1.9, "optB88-vdW": 1.58, "RPBE": 1.68}], "agreement": {"margin": 0.05, "all methods but RPBE": {"on_each_member's_sign": {"agree": 2, "disagree": 0}, "on_each_pair's_order": {"agree": 1, "disagree": 0}}, "all methods": {"on_each_member's_sign": {"agree": 2, "disagree": 0}, "on_each_pair's_order": {"agree": 1, "disagree": 0}}, "r²SCAN+rVV10 against rev-vdW-DF2": {"on_each_member's_sign": {"agree": 2, "disagree": 0}, "on_each_pair's_order": {"agree": 1, "disagree": 0}, "mean_difference": 0.22, "mean_absolute_difference_as_percent_of_the_mean_size": 15.9, "mean_absolute_difference_in_changes_between_members_as_percent_of_their_mean_size": 51.3}, "optB88-vdW against rev-vdW-DF2": {"on_each_member's_sign": {"agree": 2, "disagree": 0}, "on_each_pair's_order": {"agree": 1, "disagree": 0}, "mean_difference": -0.005, "mean_absolute_difference_as_percent_of_the_mean_size": 0.4, "mean_absolute_difference_in_changes_between_members_as_percent_of_their_mean_size": 2.6}, "RPBE against rev-vdW-DF2": {"on_each_member's_sign": {"agree": 2, "disagree": 0}, "on_each_pair's_order": {"agree": 1, "disagree": 0}, "mean_difference": 0.145, "mean_absolute_difference_as_percent_of_the_mean_size": 10.5, "mean_absolute_difference_in_changes_between_members_as_percent_of_their_mean_size": 23.1}}}]}